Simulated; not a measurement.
{"formula": "Ir2S3", "space_group": "Pbcn", "property": "cell", "units": {"volume": "Å³ per atom", "a": "Å", "b": "Å", "c": "Å"}, "notes": ["A calculated cell leaves out zero-point and thermal expansion, unless its method names them.", "The starting structure is a calculated one from the Materials Project, with 20 atoms in the primitive cell.", "A method without structure_from relaxed the crystal itself. Its time sums all of its runs on this crystal, with any search of magnetic orders. A method with structure_from starts from that ground state, whose runs its time leaves out, and so does one with relaxed_again_from, which then relaxes the crystal by its own method. Runs on elements and free atoms, which many crystals share, are mostly left out too. Machines differ, so like runs' times can differ severalfold. K-points are counted before symmetry."], "calculated": {"learned potentials": [{"method": "MACE-MPA-0 (a learned potential that was trained on PBE), at its own relaxed structure and not DFT's", "program": "UPET 0.3.1; MACE 0.3.16; ASE 3.30", "calculation": "a look by learned potentials", "values": {"volume": 16.36}, "vCPU_hours": 0.34, "longest_run": "The learned potentials MACE-MPA-0, PET-MAD, PET-OMat and PET-OMATPES, relaxation in each (32 atoms): 1.9 min on 4 vCPUs (AMD EPYC)", "time_is_shared_with": ["PET-MAD", "PET-OMATPES", "PET-OMat"]}, {"method": "PET-MAD (a learned potential that was trained on r²SCAN), at its own relaxed structure and not DFT's", "program": "UPET 0.3.1; MACE 0.3.16; ASE 3.30", "calculation": "a look by learned potentials", "values": {"volume": 15.87}, "vCPU_hours": 0.34, "longest_run": "The learned potentials MACE-MPA-0, PET-MAD, PET-OMat and PET-OMATPES, relaxation in each (32 atoms): 1.9 min on 4 vCPUs (AMD EPYC)", "time_is_shared_with": ["PET-OMATPES", "PET-OMat", "MACE-MPA-0"]}, {"method": "PET-OMat (a learned potential that was trained on PBE), at its own relaxed structure and not DFT's", "program": "UPET 0.3.1; MACE 0.3.16; ASE 3.30", "calculation": "a look by learned potentials", "values": {"volume": 16.06}, "vCPU_hours": 0.34, "longest_run": "The learned potentials MACE-MPA-0, PET-MAD, PET-OMat and PET-OMATPES, relaxation in each (32 atoms): 1.9 min on 4 vCPUs (AMD EPYC)", "time_is_shared_with": ["PET-MAD", "PET-OMATPES", "MACE-MPA-0"]}, {"method": "PET-OMATPES (a learned potential that was trained on r²SCAN), at its own relaxed structure and not DFT's", "program": "UPET 0.3.1; MACE 0.3.16; ASE 3.30", "calculation": "a look by learned potentials", "values": {"volume": 15.86}, "vCPU_hours": 0.34, "longest_run": "The learned potentials MACE-MPA-0, PET-MAD, PET-OMat and PET-OMATPES, relaxation in each (32 atoms): 1.9 min on 4 vCPUs (AMD EPYC)", "time_is_shared_with": ["PET-MAD", "PET-OMat", "MACE-MPA-0"]}], "the local density approximation": [{"method": "LDA", "program": "our DFT code", "values": {"volume": 15.21, "a": 8.38, "b": 5.964, "c": 6.085}, "vCPU_hours": 0.17, "longest_run": "Our DFT code, LDA single point (20 atoms, 36 k-points, spin-polarised): 25 s on 4 vCPUs (AMD EPYC)"}], "GGAs": [{"method": "AM05", "program": "VASP 6.6.1", "values": {"volume": 15.38, "a": 8.413, "b": 5.985, "c": 6.108}}, {"method": "BLYP", "program": "our DFT code", "values": {"volume": 17.01, "a": 8.717, "b": 6.175, "c": 6.32}, "vCPU_hours": 0.23, "longest_run": "Our DFT code, BLYP single point with band energies (20 atoms, 72 k-points, bands at 103 k-points): 27 s on 16 vCPUs (Intel Xeon)"}, {"method": "PBE", "program": "VASP 6.6.1", "values": {"volume": 16.01, "a": 8.532, "b": 6.06, "c": 6.191}}, {"method": "PBE", "program": "our DFT code", "values": {"volume": 16.0, "a": 8.531, "b": 6.06, "c": 6.191}, "vCPU_hours": 0.21, "longest_run": "Our DFT code, PBE single point (20 atoms, 36 k-points, spin-polarised): 24 s on 4 vCPUs (AMD EPYC)"}, {"method": "PBEsol", "program": "our DFT code", "values": {"volume": 15.45, "a": 8.425, "b": 5.995, "c": 6.118}, "vCPU_hours": 0.24, "longest_run": "Our DFT code, PBEsol single point with band energies (20 atoms, 72 k-points, bands at 108 k-points): 29 s on 16 vCPUs (Intel Xeon)"}, {"method": "PBEsol", "program": "VASP 6.6.1", "values": {"volume": 15.46, "a": 8.427, "b": 5.995, "c": 6.119}}, {"method": "revPBE", "program": "our DFT code", "values": {"volume": 16.2, "a": 8.567, "b": 6.083, "c": 6.216}, "vCPU_hours": 0.22, "longest_run": "Our DFT code, revPBE single point (20 atoms, 36 k-points, spin-polarised): 22 s on 4 vCPUs (AMD EPYC)"}, {"method": "RPBE", "program": "our DFT code", "values": {"volume": 16.28, "a": 8.582, "b": 6.092, "c": 6.227}, "vCPU_hours": 0.27, "longest_run": "Our DFT code, RPBE single point (20 atoms, 36 k-points, spin-polarised): 26 s on 4 vCPUs (AMD EPYC)"}], "GGAs with dispersion forces": [{"method": "BEEF-vdW", "program": "VASP 6.6.1", "values": {"volume": 16.21, "a": 8.572, "b": 6.082, "c": 6.22}}, {"method": "optB86b-vdW", "program": "VASP 6.6.1", "values": {"volume": 15.84, "a": 8.498, "b": 6.04, "c": 6.173}}, {"method": "optB88-vdW", "program": "VASP 6.6.1", "values": {"volume": 16.19, "a": 8.563, "b": 6.08, "c": 6.218}}, {"method": "PBE+D3", "program": "our DFT code", "values": {"volume": 15.57, "a": 8.448, "b": 6.009, "c": 6.134}, "vCPU_hours": 0.18, "longest_run": "Our DFT code, PBE+D3 single point (20 atoms, 108 k-points): 21 s on 4 vCPUs (AMD EPYC)"}, {"method": "rev-vdW-DF2", "program": "VASP 6.6.1", "values": {"volume": 15.86, "a": 8.502, "b": 6.043, "c": 6.176}}, {"method": "revPBE+D3", "program": "our DFT code", "values": {"volume": 15.34, "a": 8.405, "b": 5.981, "c": 6.104}, "vCPU_hours": 0.21, "longest_run": "Our DFT code, revPBE+D3 single point (20 atoms, 36 k-points, spin-polarised): 26 s on 4 vCPUs (AMD EPYC)"}, {"method": "rVV10", "program": "VASP 6.6.1", "values": {"volume": 16.56, "a": 8.63, "b": 6.127, "c": 6.265}}, {"method": "vdW-DF-cx", "program": "VASP 6.6.1", "values": {"volume": 15.63, "a": 8.459, "b": 6.016, "c": 6.142}}, {"method": "vdW-DF2", "program": "VASP 6.6.1", "values": {"volume": 17.65, "a": 8.824, "b": 6.245, "c": 6.404}}, {"method": "vdW-DF3-opt2", "program": "VASP 6.6.1", "values": {"volume": 15.82, "a": 8.493, "b": 6.037, "c": 6.169}}], "meta-GGAs": [{"method": "LAK", "program": "VASP 6.6.1", "values": {"volume": 16.36, "a": 8.606, "b": 6.088, "c": 6.243}}, {"method": "MS2", "program": "VASP 6.6.1", "values": {"volume": 15.63, "a": 8.462, "b": 6.011, "c": 6.148}}, {"method": "OFR2", "program": "VASP 6.6.1", "values": {"volume": 15.67, "a": 8.471, "b": 6.015, "c": 6.15}}, {"method": "revTPSS", "program": "VASP 6.6.1", "values": {"volume": 15.67, "a": 8.468, "b": 6.016, "c": 6.154}}, {"method": "r²SCAN", "program": "our DFT code", "values": {"volume": 15.8, "a": 8.502, "b": 6.027, "c": 6.167}, "vCPU_hours": 0.14, "longest_run": "Our DFT code, r²SCAN single point with band energies (20 atoms, 36 k-points, bands at 21 k-points): 19 s on 4 vCPUs (AMD EPYC)"}, {"method": "r²SCAN", "program": "VASP 6.6.1", "values": {"volume": 15.79, "a": 8.501, "b": 6.027, "c": 6.166}}, {"method": "r²SCAN", "program": "ABINIT 10.8.3", "values": {"volume": 15.83, "a": 8.507, "b": 6.03, "c": 6.172}}, {"method": "r²SCAN+D3", "program": "our DFT code", "values": {"volume": 15.61, "a": 8.464, "b": 6.004, "c": 6.142}, "vCPU_hours": 0.17, "longest_run": "Our DFT code, r²SCAN+D3 single point (20 atoms, 108 k-points): 26 s on 4 vCPUs (AMD EPYC)"}, {"method": "r²SCAN+D4", "program": "our DFT code", "values": {"volume": 15.66, "a": 8.474, "b": 6.01, "c": 6.148}, "vCPU_hours": 0.2, "longest_run": "Our DFT code, r²SCAN+D4 single point (20 atoms, 108 k-points): 24 s on 4 vCPUs (AMD EPYC)"}, {"method": "r²SCAN+rVV10", "program": "our DFT code", "values": {"volume": 15.67, "a": 8.476, "b": 6.011, "c": 6.149}, "vCPU_hours": 0.21, "longest_run": "Our DFT code, r²SCAN+rVV10 single point (20 atoms, 36 k-points, spin-polarised): 25 s on 4 vCPUs (AMD EPYC)"}, {"method": "r²SCAN-L", "program": "VASP 6.6.1", "values": {"volume": 16.07, "a": 8.546, "b": 6.062, "c": 6.204}}, {"method": "SCAN", "program": "VASP 6.6.1", "values": {"volume": 15.6, "a": 8.467, "b": 6.001, "c": 6.141}}], "hybrid functionals": [{"method": "B3LYP", "program": "our DFT code", "values": {"volume": 16.43, "a": 8.613, "b": 6.102, "c": 6.254}, "vCPU_hours": 0.87, "longest_run": "Our DFT code, B3LYP relaxation (20 atoms, 3×3×3 k-mesh, 6 steps): 1.9 min on 16 vCPUs (AMD EPYC)"}, {"method": "HSE06", "program": "our DFT code", "values": {"volume": 15.56, "a": 8.448, "b": 5.999, "c": 6.142}, "vCPU_hours": 0.9, "longest_run": "Our DFT code, HSE06 single point with band energies (20 atoms, 64 k-points, bands at 3 k-points): 63 s on 16 vCPUs (Intel Xeon)"}, {"method": "HSE06", "program": "VASP 6.6.1", "values": {"volume": 15.56, "a": 8.447, "b": 5.998, "c": 6.14}}, {"method": "HSE06+D3", "program": "our DFT code", "values": {"volume": 15.11, "a": 8.356, "b": 5.945, "c": 6.082}, "vCPU_hours": 0.89, "longest_run": "Our DFT code, HSE06+D3 relaxation (20 atoms, 3×3×3 k-mesh, 6 steps): 86 s on 16 vCPUs (Intel Xeon)"}, {"method": "HSEsol", "program": "our DFT code", "values": {"volume": 15.25, "a": 8.387, "b": 5.962, "c": 6.101}, "vCPU_hours": 3.2, "longest_run": "Our DFT code, HSEsol single point with band energies (20 atoms, 64 k-points, bands at 2 k-points): 6.2 min on 16 vCPUs (Intel Xeon)"}, {"method": "PBE0", "program": "our DFT code", "values": {"volume": 15.58, "a": 8.451, "b": 6.001, "c": 6.144}, "vCPU_hours": 1.1, "longest_run": "Our DFT code, PBE0 single point with band energies (20 atoms, 64 k-points, bands at 3 k-points): 2.3 min on 16 vCPUs (Intel Xeon)"}, {"method": "r²SCAN0", "program": "our DFT code", "values": {"volume": 15.51, "a": 8.442, "b": 5.988, "c": 6.135}, "vCPU_hours": 0.64, "longest_run": "Our DFT code, r²SCAN0 single point with band energies (20 atoms, 64 k-points, bands at 2 k-points): 48 s on 16 vCPUs (AMD EPYC)"}, {"method": "r²SCANh", "program": "our DFT code", "values": {"volume": 15.67, "a": 8.475, "b": 6.01, "c": 6.153}, "vCPU_hours": 0.88, "longest_run": "Our DFT code, r²SCANh single point with band energies (20 atoms, 64 k-points, bands at 3 k-points): 1.9 min on 16 vCPUs (Intel Xeon)"}]}}